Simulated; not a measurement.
{"formula": "LuTaO4", "space_group": "C2/c", "property": "large polarons", "method": {"name": "r²SCAN, by Fröhlich's model and Feynman's solution of it, from the band masses, the Born charges and the vibrations at Γ", "program": "dft", "known_error": "In our tests on six simple semiconductors and halides, the electrons' coupling lay within 20% of the value that follows from measurements in five (listed by Devreese, arXiv:cond-mat/0004497) and was half of it in CuCl (whose measured phonon we took from memory), and holes, edges of d or f bands and compounds of Pb, Bi or Po weren't tested."}, "notes": ["Spin–orbit coupling is left out. Where an edge is made of the levels of Ta, other than s levels, it can change that carrier's mass severalfold, and the other values change with the mass.", "r²SCAN puts lutetium's filled 4f level too high, which may make the holes too heavy. In our tests on 66 wide-gap oxides of Lu, their conductivity mass in r²SCAN was typically 1.5 times that on HSE06's bands, and in 20 it was over twice that.", "Masses are in electron masses, at the polar phonons' energy from each band edge, and α is the Fröhlich coupling. The model leaves out short-range forces, which can trap a carrier whatever its α.", "Here k is in the reciprocal vectors of the cell that is given.", "The remaining notes are on the crystal's structure and ground state.", "In a wide-gap oxide of Ti, V, Nb, Ta, Mo or W, the gap in r²SCAN is typically 0 to 15% below the measured edge of absorption, by our tests."], "structure": {"cell": {"a": 6.919, "b": 10.831, "c": 5.025, "beta": 131.05}, "sites": [["Lu", "4e", 0, 0.1314, 0.25], ["Ta", "4e", 0, 0.6033, 0.25], ["O", "8f", 0.1612, 0.2888, 0.6608], ["O", "8f", 0.246, 0.4684, 0.2173]], "relaxed_in": "r²SCAN", "starting_structure": "a calculated one from the Materials Project"}, "values": {"electron_frohlich_coupling": null, "electron_polaron_binding_meV": null, "electron_polaron_mass_m_e": null, "hole_frohlich_coupling": 4.12, "hole_polaron_binding_meV": 295, "hole_polaron_mass_m_e": 8.3, "mean_longitudinal_polar_phonon_meV": 67}, "ground_state": {"method": "r²SCAN", "program": "dft", "energy_above_hull_meV_per_atom": 0, "magnetic_order": "none"}, "notes_on_the_results": {"notes": ["ε∞ is 4.41 and ε₀ is 19.2, and 1/ε∞ − 1/ε₀, as a mean over directions, is 0.172. The longitudinal polar modes that screen most lie between 33 and 102 meV. One mean stands for them only roughly.", "Electrons, at the zone-boundary point k = (0, 1, 0): the conductivity mass is 1.8, and α uses ⟨√m⟩² = 1.7. Summed over the polar modes, α is 3.34, and with a mean phonon of 67 meV the length √(ħ/2mω) is 5.7 Å. The polaron is bound by 235 meV, and its mass is 3.8. So heavy a carrier, with so short a length, may really be a small polaron, which this model doesn't describe. None of these numbers for the electrons counts as a value, since in r²SCAN another valley at a point near k = (0.09, 0, 0.37), or a flat stretch of the band, lies within 0.05 eV of their edge, and the model leaves that out.", "Holes, at Γ: the conductivity mass is 2.4, and α uses ⟨√m⟩² = 2.7. Summed over the polar modes, α is 4.12, and with a mean phonon of 67 meV the length √(ħ/2mω) is 4.6 Å. The polaron is bound by 295 meV, and its mass is 8.3. With the band's anisotropy, the coupling adds to the polaron's mass, to first order, as α = 5.23 would in a round band. By direction and band, the masses run from about 0.89 to 6.0 or more, so one mass stands for them only roughly. So heavy a carrier, with so short a length, may really be a small polaron, which this model doesn't describe. The band is no ellipsoid, and by a rough estimate its warping could change the polaron's mass by a tenth to a fifth.", "Each band within 0.12 eV of an edge is calculated out to 0.4 Å⁻¹ from it, and interpolated smoothly between the calculated directions. The conductivity mass is from the carriers' mean squared speed in those bands, by Boltzmann's weights. Their kT is set to two fifths of the phonons' energy, so that a parabolic band's current would be carried at that energy.", "For the coupling and the range of masses, a band is taken as a parabola in each direction, which understates α and the polaron's mass where it flattens further out. Where it doesn't reach the phonons' energy, the parabola is fitted where it comes nearest to that, and is rough. In the coupling, a split-off band counts by its Boltzmann factor at 300 K, or is left out if it's over 0.04 eV away and flat in some direction. A polaron's mass is the conductivity mass times the factor that Feynman's whole solution gives for the ellipsoid that best fits its band."]}, "run_times": {"this_property": ["r²SCAN DFPT Γ-point phonons, permittivity and Born charges with their ground state (12 atoms, 75 k-points, 144-point k-mesh for the field's response in a reduced basis): 2.2 min on 16 vCPUs (AMD EPYC).", "r²SCAN single point with band energies, 3 runs (12 atoms, 75 k-points): from 4 s (bands at 15 k-points) to 10 s (bands at 105 k-points) on 4 vCPUs (AMD EPYC), summing to 23 s.", "Together these used 37 vCPU-minutes."]}}